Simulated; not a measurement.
{"formula": "ZnNi4O6", "space_group": "Cmcm", "property": "relaxed structure and formation energy", "method": {"name": "r²SCAN+U (U = 2.4 eV on Ni)", "program": "dft", "known_error": "On oxides and halides with a U in our tests, it missed measured formation enthalpies by 0.03 eV per atom and volumes by 1% on average. Its competing phases and elements may have used any of our builds. Put on one zero, their energies agreed within 0.13 meV per atom in nine of ten, but about one magnetic run in fifty ended in another state."}, "notes": ["A learned potential took the relaxation's first steps, and DFT finished it. No distortion of lower symmetry was looked for, except any that an order of spins or orbitals brings, so the crystal may be unstable against one.", "The hull is built from a list of measured and predicted phases of these elements, in the same method. Most of those were relaxed by a learned potential and then loosely by DFT, which in a few left the potential's cell as it was.", "The energies of the metals with a U, and of O₂, F₂ and Cl₂, each have a shift that is fitted to measured formation enthalpies.", "The states at the Fermi level are averaged over about 0.1 eV.", "A label such as Ni1 counts that element's sites, in the structure's order.", "The formation energy is relative to hcp Zn, Ni's fitted energy and O₂'s fitted energy.", "r²SCAN+U can choose the wrong magnetic order, or give one to a crystal that really has none."], "caution": "Some of these results are doubtful; see the notes after them.", "structure": {"cell": {"a": 2.87, "b": 9.626, "c": 14.773}, "sites": [["Zn", "4c", 0, 0.155, 0.25], ["Ni", "8f", 0, 0.0967, 0.6359], ["Ni", "8f", 0, 0.3638, 0.5445], ["O", "4a", 0, 0, 0], ["O", "4c", 0, 0.8007, 0.25], ["O", "8f", 0, 0.2771, 0.075], ["O", "8f", 0, 0.4536, 0.6596]], "relaxed_in": "r²SCAN+U (U = 2.4 eV on Ni)", "before_relaxation": {"source": "a calculated one from the Materials Project", "space_group": "Cmcm", "cell": {"a": 2.914, "b": 9.755, "c": 14.899}, "sites": [["Zn", "4c", 0, 0.1566, 0.25], ["Ni", "8f", 0, 0.0955, 0.6348], ["Ni", "8f", 0, 0.3636, 0.5446], ["O", "4a", 0, 0, 0], ["O", "4c", 0, 0.8028, 0.25], ["O", "8f", 0, 0.2784, 0.0761], ["O", "8f", 0, 0.4537, 0.6605]]}}, "values": {"formation_energy_eV_per_atom": -1.135, "energy_above_hull_meV_per_atom": 92, "band_gap_eV": 0.0, "states_at_fermi_level_per_eV_per_atom": 0.23, "unenhanced_sommerfeld_coefficient_mJ_per_K2_per_mol_of_atoms": 0.53, "density_g_per_cm3": 6.45, "volume_Å3_per_atom": 9.27, "magnetic_order": "ferrimagnetic", "kind_of_order_is_decided_in_this_method": false, "net_moment_μB_per_formula_unit": 2.0, "dimensions_of_bonding": 3, "is_polar": false, "nearest_neighbours_Å": {"Ni–O": 1.91, "Zn–O": 2.01}, "neighbours": {"Zn": "6 O (2 at 2.01 and 4 at 2.22 Å) [ZnO₆ trigonal prism]", "Ni1": "6 O at 1.95 to 2.21 Å [NiO₆ octahedron, uneven bonds, angles 82 to 101°]", "Ni2": "6 O at 1.91 to 2.05 Å [NiO₆ octahedron, angles 85 to 96°]", "O1": "6 Ni (4 at 2.05 and 2 at 2.21 Å)", "O2": "2 Ni at 1.95 Å and 2 Zn at 2.01 Å", "O3": "5 Ni (1 at 1.95, 2 at 2.03 and 2 at 2.08 Å)", "O4": "3 Ni (1 at 1.91 and 2 at 2.02 Å) and 2 Zn at 2.22 Å"}, "shortest_distances_of_other_pairs_Å": {"Zn–Zn": 2.87, "Ni–Ni": 2.87, "Zn–Ni": 2.95}, "lowest_mixture_of_other_formulas": [{"formula": "Ni7O8", "space_group": "Fm-3m", "share_of_atoms": 0.545, "formation_energy_eV_per_atom": -1.166, "structure_is_from": "our own calculations"}, {"formula": "ZnNi2O4", "space_group": "I4_1/a", "share_of_atoms": 0.382, "formation_energy_eV_per_atom": -1.222, "structure_is_from": "the Materials Project"}, {"formula": "ZnO", "space_group": "P6_3mc", "share_of_atoms": 0.073, "formation_energy_eV_per_atom": -1.71, "structure_is_from": "the Materials Project"}], "energy_above_that_mixture_meV_per_atom": 92}, "notes_on_the_results": {"notes": ["Through its 6 O, Zn shares faces with 2 Zn, edges with 2 Ni, and corners with 12 Ni. Through its 6 O, Ni1 shares edges with 1 Zn and 7 Ni, and corners with 4 Zn and 4 Ni (Ni–O–Ni 119 to 180°). Through its 6 O, Ni2 shares edges with 10 Ni, and corners with 2 Zn and 4 Ni (Ni–O–Ni 167 to 180°).", "No other structure of this formula was found to lie lower.", "The magnetic order is undecided, since the lowest states are too close to rank with confidence.", "In its magnetic order, a distortion shifts atoms by up to 0.02 Å, which is averaged out in the structure that is given. Before that averaging, half of Ni1 has 6 O at 1.96 to 2.20 Å and half has 6 O at 1.95 to 2.23 Å.", "Occupations of the d shells' natural orbitals, out of 1 for each spin, with U = 2.4 eV on Ni: Ni1, majority 1.00 × 2, 0.99, 0.98, 0.97 and minority 1.00, 0.98 × 2, 0.17 × 2; Ni2, majority 1.00 × 3, 0.97, 0.83 and minority 1.00 × 3, 0.25, 0.18.", "The electrons with a U may settle in several states, and this is the lowest that a search found in this cell.", "The crystal comes out as a metal with its U, which suits insulators: a U favours moments, and an order of charges or orbitals that would open a gap can be missed."]}, "run_times": {"relaxation_and_ground_state": ["The learned potential PET-OMat, first guess at the structure, which DFT may not use (22 atoms): 15 s on 4 vCPUs (Intel Xeon).", "r²SCAN+U single point, 58 runs: from 9 s (22 atoms, 80 k-points, light settings) to 7.6 min (22 atoms, 480 k-points, spin-polarised) on 4 vCPUs, summing to 90 min.", "r²SCAN+U single point, 21 runs (spin-polarised): from 15 s to 59 s (both of those: 22 atoms, 80 k-points, light settings) on 16 vCPUs, summing to 8.8 min.", "r²SCAN+U search for the lowest filling of the orbitals, 2 runs (22 atoms, 15 k-points, spin-polarised, light settings): 18 to 23 s each on 4 vCPUs.", "r²SCAN+U relaxation (22 atoms, 216 k-points, spin-polarised, 5 steps): 61 s on 16 vCPUs (AMD EPYC).", "r²SCAN+U relaxation, 3 runs (spin-polarised): from 6 s (44 atoms, 96 k-points, 6 steps) to 9 s (22 atoms, 216 k-points, 8 steps) on one H100 GPU, summing to 21 s.", "r²SCAN+U relaxation, 5 runs (22 atoms, 216 k-points, spin-polarised, 6 steps): 2.1 to 3.4 min each on 4 vCPUs (Intel Xeon 6975P-C), summing to 14 min.", "r²SCAN+U single point with band energies (22 atoms, 480 k-points, bands at 231 k-points, spin-polarised): 2.6 min on 16 vCPUs (Intel Xeon).", "r²SCAN+U single point with band energies, 2 runs (22 atoms, 480 k-points, spin-polarised): 2.8 min (bands at 7 k-points) and 3.0 min (bands at 12 k-points) on 4 vCPUs (Intel Xeon).", "Together these used 11 vCPU-hours and 21 s of an H100."]}}